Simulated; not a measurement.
{"title": "The residual resistivity of CoSi (B20) with B on sites of Si, 3.1 for each 100 of all its sites, which is 6% of its Si sites: a null result", "composition, at.%": {"Co": 50.0, "Si": 46.9, "B": 3.1}, "the perfect crystal": "CoSi (B20), P2_13 (198)", "series": ["The residual resistivity of CoSi (B20) with B on sites of Si", "The residual resistivity of CoSi (B20) with defects, about 3 for each 100 of all the crystal's sites", "The residual resistivity of silicides with B on sites of Si, about 3 for each 100 of all the crystal's sites"], "method": "The Kubo–Greenwood formula, summed by our own script on the levels and velocities of plane-wave PAW DFT in VASP 6.6.1, in PBEsol, r²SCAN and LDA, all on structures that PBEsol relaxed at 520 eV on 2×2×2 k-points. Each method has one self-consistent run on each cell, on 8 other inequivalent k-points, at 400 eV, with a Gaussian smearing of 0.1 eV and the PBE PAW datasets B, Si and Co. The moments are collinear and began parallel, but were free to turn over, and no other magnetic order was tried. Each spin's resistivity is fitted alone, and the two are combined in parallel, as if no spin flipped. PBEsol comes first, since r²SCAN tends to overestimate metals' moments. Since weak moments are easily lost, each run's charge first settled without spin, and moments of 0.8 μB on each Co then had 20 steps of plain mixing, before Pulay's. The atoms' relaxation lacked that care, and may have had smaller moments or none. The perfect crystal was run without spin. A periodic cell conducts perfectly by itself, so each one's conductivity, as a mean over directions, was summed with an added scattering rate η of 0.1 to 0.5 eV (a Lorentzian's half width), and fitted to 1/(ρ + aη) + cη. The result is the cells' mean ρ, and the extrapolation is our own. The atoms are at rest, so it leaves out phonons, as well as grain boundaries, surfaces, spin–orbit coupling and localisation beyond the cell.", "structures found by": "Three supercells of different shapes each had 96 Co and 96 Si sites. In each, 6 random Si atoms were replaced by B. Each cell was shaken and relaxed on the learned potential PET-MAD, and PBEsol then relaxed its atoms and its cell. The disorder is frozen in, and wasn't annealed. We didn't calculate whether the crystal would hold so much, or would hold it in this form, so a real film may instead have other defects, clusters or a second phase.", "our tests": "We compared about 680 of our results with about 3 defects for each 100 sites, in PBEsol, with the dilute limit by another method and program, which they needn't match exactly. In hosts with ample carriers, about 530 defects with no spin gave a median of 0.99 times that limit, with four fifths between 0.78 and 1.22 times, and all between 0.3 and 2.5. Another 70 weak scatterers, whose limit is under 5 µΩ·cm, gave 0.8 to 2.3 times, and 34 that were run with spin 0.2 to 1.9. In semimetals and other hosts with few carriers, 46 gave 0.1 to 3.3 times. That leaves out the cases that we call unresolved and ten whose guests lay in another place, and no larger amount was compared. The functionals share these errors, so their spread is no bound on them.", "lab check": "This method narrowly passed its lab check on crystals. r²SCAN (or PBEsol, for three with moments) was off by a factor of 1.32 on average, where our limit for passing is 1.35, against the measured residual resistivities of 21 crystals with 2 to 26% of vacancies or solutes. It gave 0.6 to 1.3 times the measured value, but 3.5 times for one nitride whose perfect crystal is unstable. It put in the right order all ten pairs that differ only in amount, and whose measured values differ by over 20%. None had interstitials or exchanged atoms, and none was of NiAl, TiN, Ru, Mo, Rh or Ir.", "results": {"PBEsol": {"the residual resistivity, in µΩ·cm": null, "what the fit gave, which isn't to be taken as the resistivity, µΩ·cm": 213, "the same for the perfect crystal, which should give zero, µΩ·cm": 312.3, "states at the Fermi level, per eV and atom": 0.45, "the perfect crystal's states there": 0.16, "mean and largest size of an atom's moment, μB": [0.0, 0.24], "each cell's net moment and the sum of its atoms' moments' sizes, μB": [[1.8, 1.8]]}, "r²SCAN": {"the residual resistivity, in µΩ·cm": null, "what the fit gave, which isn't to be taken as the resistivity, µΩ·cm": 434, "the same for the perfect crystal, which should give zero, µΩ·cm": 372.7, "states at the Fermi level, per eV and atom": 0.27, "the perfect crystal's states there": 0.15, "mean and largest size of an atom's moment, μB": [0.06, 0.76], "each cell's net moment and the sum of its atoms' moments' sizes, μB": [[6.8, 10.9], [7.0, 11.1], [7.1, 10.2]]}, "LDA": {"the residual resistivity, in µΩ·cm": null, "what the fit gave, which isn't to be taken as the resistivity, µΩ·cm": 198, "the same for the perfect crystal, which should give zero, µΩ·cm": 291.0, "states at the Fermi level, per eV and atom": 0.45, "the perfect crystal's states there": 0.17, "mean and largest size of an atom's moment, μB": [0.0, 0.03], "each cell's net moment and the sum of its atoms' moments' sizes, μB": [[0.2, 0.2], [0.0, 0.0], [0.0, 0.0]]}}, "the relaxed cells, in PBEsol": {"density, g/cm³": 6.86, "the perfect crystal's density, g/cm³": 6.85, "swelling over the perfect crystal with as many sites, % by volume (unsure by 0.5 points or more)": -1.4, "the largest principal strain of any cell against the perfect crystal, at equal volumes, % (unsure by up to 2 points)": 0.3, "rms move of the atoms from their sites, Å": 0.05, "shortest and typical distance from an atom of the first element to the nearest of the second, Å": {"B–B": [2.61, 3.59], "B–Si": [2.53, 2.62], "B–Co": [2.08, 2.16], "Si–Si": [2.6, 2.69], "Si–Co": [2.22, 2.28], "Co–Co": [2.49, 2.67]}}, "the first cell": {"vectors, Å": [[-0.014, -8.726, -8.728], [0.013, -8.741, 8.743], [-13.096, 0.0, -0.02]], "atoms, Å": [["B", -5.12, -0.73, -0.7], ["B", -5.81, -8.04, -7.3], ["B", -1.46, -12.42, 1.42], ["B", -2.89, -5.87, -3.58], ["B", -2.87, -14.5, 0.69], ["B", -11.66, -10.18, -3.66], ["Si", -5.04, -9.43, 3.69], ["Si", -5.82, -12.45, 1.49], ["Si", -8.03, -11.61, 2.87], ["Si", -7.23, -10.24, 0.68], ["Si", -5.03, -5.05, -0.71], ["Si", -5.84, -8.03, -2.89], ["Si", -8.04, -7.23, -1.52], ["Si", -7.2, -5.86, -3.7], ["Si", -5.05, -5.05, 3.68], ["Si", -5.86, -8.05, 1.49], ["Si", -8.04, -7.23, 2.87], ["Si", -7.23, -5.86, 0.67], ["Si", -5.03, -13.84, -0.67], ["Si", -5.83, -8.06, 5.91], ["Si", -8.03, -15.97, -1.48], ["Si", -7.23, -5.87, 5.05], ["Si", -5.82, -3.68, -2.88], ["Si", -8.02, -2.85, -1.5], ["Si", -7.2, -10.24, 5.07], ["Si", -5.04, -9.37, -5.09], ["Si", -5.86, -3.66, 1.48], ["Si", -8.05, -11.56, -5.87], ["Si", -7.15, -1.43, 0.67], ["Si", -5.04, -9.42, -0.69], ["Si", -5.87, -12.41, -2.87], ["Si", -8.05, -11.6, -1.5], ["Si", -7.23, -10.2, -3.7], ["Si", -4.96, -13.82, 3.63], ["Si", -8.02, -7.22, -5.9], ["Si", -7.2, -14.64, 0.71], ["Si", -0.68, -9.44, 3.69], ["Si", -3.64, -11.64, 2.83], ["Si", -2.86, -10.28, 0.71], ["Si", -0.69, -5.06, -0.69], ["Si", -1.51, -8.04, -2.88], ["Si", -3.66, -7.24, -1.53], ["Si", -0.68, -5.05, 3.7], ["Si", -1.49, -8.07, 1.5], ["Si", -3.68, -7.24, 2.87], ["Si", -2.86, -5.87, 0.67], ["Si", -0.77, -13.79, -0.59], ["Si", -1.51, -8.05, 5.9], ["Si", -3.74, -15.98, -1.43], ["Si", -2.86, -5.88, 5.07], ["Si", -0.72, -0.67, -0.67], ["Si", -1.5, -3.71, -2.89], ["Si", -3.68, -2.86, -1.5], ["Si", -2.87, -10.26, 5.07], ["Si", -0.69, -9.41, -5.04], ["Si", -1.5, -3.68, 1.5], ["Si", -3.69, -2.86, 2.85], ["Si", -2.9, -1.5, 0.66], ["Si", -0.67, -9.44, -0.69], ["Si", -1.5, -12.41, -2.84], ["Si", -3.68, -11.61, -1.49], ["Si", -2.86, -10.22, -3.68], ["Si", -0.74, -13.76, 3.68], ["Si", -1.59, -8.0, -7.23], ["Si", -3.69, -7.22, -5.91], ["Si", -9.41, -9.42, 3.68], ["Si", -10.24, -12.42, 1.5], ["Si", -12.44, -11.63, 2.86], ["Si", -11.62, -10.25, 0.67], ["Si", -9.41, -5.04, -0.69], ["Si", -10.23, -8.07, -2.9], ["Si", -12.41, -7.25, -1.53], ["Si", -11.62, -5.87, -3.7], ["Si", -9.42, -5.03, 3.69], ["Si", -10.23, -8.05, 1.49], ["Si", -12.41, -7.24, 2.86], ["Si", -11.6, -5.86, 0.67], ["Si", -9.42, -13.78, -0.68], ["Si", -10.22, -8.05, 5.87], ["Si", -12.44, -15.95, -1.48], ["Si", -11.6, -5.86, 5.06], ["Si", -9.41, -0.68, -0.69], ["Si", -10.23, -3.68, -2.88], ["Si", -12.42, -2.86, -1.51], ["Si", -11.6, -10.24, 5.05], ["Si", -9.44, -9.39, -5.04], ["Si", -10.23, -3.66, 1.51], ["Si", -12.43, -11.56, -5.84], ["Si", -11.61, -1.49, 0.68], ["Si", -9.43, -9.42, -0.7], ["Si", -10.27, -12.38, -2.87], ["Si", -12.42, -11.61, -1.52], ["Si", -9.4, -13.78, 3.68], ["Si", -10.25, -8.04, -7.24], ["Si", -12.46, -7.22, -5.86], ["Si", -11.63, -14.59, 0.69], ["Co", -8.08, -12.48, 0.63], ["Co", -7.17, -9.37, 2.82], ["Co", -4.99, -10.3, 1.55], ["Co", -5.87, -11.57, 3.74], ["Co", -8.08, -8.08, -3.76], ["Co", -7.16, -4.99, -1.56], ["Co", -4.92, -5.91, -2.87], ["Co", -5.9, -7.18, -0.65], ["Co", -8.09, -8.1, 0.63], ["Co", -7.18, -4.99, 2.81], ["Co", -5.0, -5.91, 1.54], ["Co", -5.91, -7.19, 3.74], ["Co", -8.08, -8.11, 5.01], ["Co", -7.17, -13.74, -1.53], ["Co", -5.0, -5.93, 5.92], ["Co", -5.91, -16.0, -0.53], ["Co", -8.07, -12.47, 5.0], ["Co", -7.1, -9.37, 7.22], ["Co", -4.98, -10.26, 5.98], ["Co", -5.87, -2.76, -0.66], ["Co", -8.09, -3.71, 0.62], ["Co", -7.12, -9.28, -5.98], ["Co", -5.01, -10.26, -7.19], ["Co", -5.92, -11.53, -5.01], ["Co", -8.11, -12.44, -3.74], ["Co", -7.18, -9.36, -1.56], ["Co", -5.0, -10.27, -2.82], ["Co", -5.9, -11.57, -0.63], ["Co", -8.11, -8.09, -8.1], ["Co", -7.15, -13.74, 2.81], ["Co", -4.93, -14.72, 1.49], ["Co", -5.9, -7.17, -5.04], ["Co", -3.68, -12.55, 0.63], ["Co", -2.81, -9.38, 2.82], ["Co", -0.67, -10.37, 1.55], ["Co", -1.56, -11.57, 3.72], ["Co", -3.71, -8.07, -3.75], ["Co", -2.82, -5.03, -1.62], ["Co", -0.65, -5.93, -2.83], ["Co", -1.54, -7.2, -0.63], ["Co", -3.72, -8.11, 0.63], ["Co", -2.82, -5.01, 2.82], ["Co", -0.63, -5.92, 1.55], ["Co", -1.54, -7.19, 3.74], ["Co", -3.73, -8.11, 5.01], ["Co", -2.83, -13.75, -1.53], ["Co", -0.66, -14.65, -2.77], ["Co", -1.67, -15.87, -0.54], ["Co", -3.68, -3.84, -3.76], ["Co", -2.83, -9.36, 7.21], ["Co", -0.64, -10.29, 5.93], ["Co", -1.55, -2.83, -0.64], ["Co", -3.73, -3.74, 0.62], ["Co", -2.82, -9.35, -5.92], ["Co", -0.67, -10.27, -7.18], ["Co", -1.56, -11.55, -4.99], ["Co", -3.74, -12.46, -3.73], ["Co", -2.8, -9.39, -1.54], ["Co", -0.58, -10.28, -2.84], ["Co", -1.55, -11.58, -0.57], ["Co", -3.92, -8.2, -8.14], ["Co", -2.74, -13.71, 2.61], ["Co", -0.67, -14.65, 1.57], ["Co", -1.65, -7.09, -4.95], ["Co", -12.53, -12.46, 0.65], ["Co", -11.56, -9.38, 2.81], ["Co", -9.36, -10.29, 1.54], ["Co", -10.28, -11.56, 3.72], ["Co", -12.45, -8.15, -3.75], ["Co", -11.55, -5.01, -1.56], ["Co", -9.36, -5.92, -2.83], ["Co", -10.28, -7.19, -0.65], ["Co", -12.46, -8.12, 0.62], ["Co", -11.55, -4.99, 2.82], ["Co", -9.37, -5.9, 1.55], ["Co", -10.28, -7.18, 3.73], ["Co", -12.47, -8.1, 5.0], ["Co", -11.57, -13.73, -1.53], ["Co", -9.37, -14.64, -2.81], ["Co", -10.29, -15.91, -0.63], ["Co", -12.46, -3.73, -3.75], ["Co", -11.55, -9.37, 7.19], ["Co", -9.35, -10.28, 5.92], ["Co", -10.28, -2.81, -0.64], ["Co", -12.46, -3.73, 0.63], ["Co", -11.57, -9.35, -5.91], ["Co", -9.36, -10.26, -7.18], ["Co", -10.35, -11.46, -4.94], ["Co", -12.47, -12.45, -3.74], ["Co", -11.55, -9.41, -1.63], ["Co", -9.37, -10.28, -2.83], ["Co", -10.29, -11.55, -0.63], ["Co", -12.5, -16.82, 0.64], ["Co", -11.55, -13.74, 2.82], ["Co", -9.37, -14.64, 1.55], ["Co", -10.29, -7.17, -5.02]]}, "notes_on_the_results": {"doubts": ["This method couldn't resolve the resistivity, so none is given. The perfect crystal should give zero, but on average over the functionals it gives over half as much as these cells, as the fit can take low transitions between a crystal's own bands for scattering."]}, "run_times": ["relaxations with the learned potential PET-MAD, and not DFT, 4 runs (192 atoms): 34 to 54 s each on 4 vCPUs (AMD EPYC).", "PBEsol test for moments, in VASP, 4 runs (192 atoms): 1,119 to 1,751 s each on 32 vCPUs (AMD EPYC).", "PBEsol relaxation, in VASP, 4 runs (192 atoms): 610 to 3,593 s each on 32 vCPUs (AMD EPYC, Intel Xeon).", "r²SCAN single point with optical matrix elements, in VASP, 6 runs (192 atoms): 1,441 to 12,521 s each on 32 vCPUs (AMD EPYC).", "PBEsol single point with optical matrix elements, in VASP, 6 runs (192 atoms): 1,118 to 4,626 s each on 32 vCPUs (AMD EPYC, Intel Xeon).", "LDA single point with optical matrix elements, in VASP, 6 runs (192 atoms): 1,135 to 5,660 s each on 32 vCPUs (AMD EPYC, Intel Xeon)."]}